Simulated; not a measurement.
{"formula": "Rb4BiPa3O12", "space_group": "Im-3m", "property": "relaxed structure and formation energy", "method": {"name": "r²SCAN", "program": "dft", "known_error": "On compounds of Pa to Cm in our tests, with or without rVV10, it missed over 50 measured formation enthalpies by 0.07 to 0.08 eV per atom and 147 volumes by 2.2% on average. Its competing phases and elements may have used any of our builds. Put on one zero, their energies agreed within 0.13 meV per atom in nine of ten, but about one magnetic run in fifty ended in another state."}, "notes": ["A learned potential took the relaxation's first steps, and DFT finished it. No distortion of lower symmetry was looked for, except any that an order of spins or orbitals brings, so the crystal may be unstable against one.", "The values with spin–orbit coupling rest on a further run, with no atom moved. All the others leave it out. With Pa to Cm we haven't tested the coupling's effect on the formation energy against measurement, and it can differ much between functionals and between programs.", "The hull is built from a list of measured and predicted phases of these elements, in the same method. Most of those were relaxed by a learned potential and then loosely by DFT, which in a few left the potential's cell as it was.", "In our tests the cohesive energies of Th to Cm missed by up to 1 eV per atom.", "Without spin–orbit coupling, which lowers free atoms of Tl, Pb, Bi and Po, the cohesive energy is too high.", "A label such as O1 counts that element's sites, in the structure's order.", "The formation energy is relative to bcc Rb, rhombohedral Bi, tetragonal Pa and O₂ molecules.", "Our list of phases has no other structure of this formula, so none was compared.", "Few compounds of Pa have been made, so a missing competing phase is likelier than usual.", "Protactinium has no stable isotope, so this crystal is radioactive.", "Where empty 5f levels set the gap, that in r²SCAN can be far narrower than a hybrid functional's, and we haven't tested it against measurement.", "With spin–orbit coupling a gap in r²SCAN is usually too narrow, so it needn't be nearer the real one than the gap without."], "caution": "Some of these results are doubtful; see the notes after them.", "structure": {"cell": {"a": 8.681}, "sites": [["Rb", "8c", 0.25, 0.25, 0.25], ["Bi", "2a", 0, 0, 0], ["Pa", "6b", 0, 0.5, 0.5], ["O", "12d", 0.25, 0, 0.5], ["O", "12e", 0.2471, 0, 0]], "relaxed_in": "r²SCAN", "before_relaxation": {"source": "a calculated one from the Alexandria database", "space_group": "Im-3m", "cell": {"a": 8.761}, "sites": [["Rb", "8c", 0.25, 0.25, 0.25], ["Bi", "2a", 0, 0, 0], ["Pa", "6b", 0, 0.5, 0.5], ["O", "12d", 0.25, 0, 0.5], ["O", "12e", 0.2497, 0, 0]]}}, "values": {"formation_energy_eV_per_atom": -2.838, "energy_above_hull_meV_per_atom": 5, "cohesive_energy_eV_per_atom": 5.76, "band_gap_eV": 1.88, "density_g_per_cm3": 7.29, "volume_Å3_per_atom": 16.36, "magnetic_order": "none", "formation_energy_with_spin_orbit_eV_per_atom": -2.831, "band_gap_with_spin_orbit_eV": 1.52, "dimensions_of_bonding": 3, "is_polar": false, "nearest_neighbours_Å": {"Bi–O": 2.15, "Pa–O": 2.17, "Rb–O": 3.07}, "neighbours": {"Rb": "12 O at 3.07 Å [RbO₁₂ cuboctahedron]", "Bi": "6 O at 2.15 Å [BiO₆ octahedron]", "Pa": "6 O (4 at 2.17 and 2 at 2.20 Å) [PaO₆ octahedron]", "O1": "2 Pa at 2.17 Å (180° apart) and 4 Rb at 3.07 Å", "O2": "1 Bi at 2.15 Å, 1 Pa at 2.20 Å and 4 Rb at 3.07 Å"}, "shortest_distances_of_other_pairs_Å": {"Rb–Bi": 3.76, "Rb–Pa": 3.76}, "lowest_mixture_of_other_formulas": [{"formula": "RbPaO3", "space_group": "Pm-3m", "share_of_atoms": 0.5, "formation_energy_eV_per_atom": -3.357, "structure_is_from": "the Materials Project"}, {"formula": "Rb2BiPaO6", "space_group": "Fm-3m", "share_of_atoms": 0.5, "formation_energy_eV_per_atom": -2.33, "structure_is_from": "our own calculations"}], "energy_above_that_mixture_meV_per_atom": 5}, "notes_on_the_results": {"notes": ["Through its 6 O, Bi shares corners with 6 Pa. Through its 6 O, Pa shares corners with 2 Bi and 4 Pa (Pa–O–Pa 180°). That count leaves out Rb.", "No moments survive from a start with parallel spins.", "Whether the band gap is direct is left open, since the calculated cell is nearly 4 copies of a smaller one, whose bands it folds together."]}, "run_times": {"relaxation_and_ground_state": ["The learned potential PET-MAD, first guess at the structure, which DFT may not use (20 atoms): 12 s on 4 vCPUs (AMD EPYC).", "r²SCAN single point, 3 runs (20 atoms): from 9 s (3×3×3 k-mesh) to 31 s (3×3×3 k-mesh, spin-polarised) on 4 vCPUs (Intel Xeon), summing to 54 s.", "r²SCAN relaxation (20 atoms, 3×3×3 k-mesh, 5 steps): 16 s on 4 vCPUs (Intel Xeon).", "r²SCAN single point with band energies, 2 runs (20 atoms, 3×3×3 k-mesh): 10 s (bands at 2 k-points) and 21 s (bands at 19 k-points) on 4 vCPUs (Intel Xeon).", "r²SCAN+SOC single point with band energies, 2 runs (20 atoms, 3×3×3 k-mesh): 8 s (bands at 7 k-points) and 8 s (with a search for the band edges over many further k-points) on 16 vCPUs (AMD EPYC).", "Together these used 12 vCPU-minutes."]}}